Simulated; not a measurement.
{"formula": "K2UPuS4", "space_group": "P2/m", "property": "electric field gradients and quadrupole couplings", "method": {"name": "r²SCAN+rVV10", "program": "dft", "known_error": "In our tests on 74 crystals, none a known magnet or with a U, 83 quadrupole couplings lay typically 10% from the measured ones, but small ones can be far off, and in four salts with nearly degenerate d orbitals Fe's Mössbauer splittings were mostly 1.6 to 3 times too large."}, "notes": ["The gradients are for atoms at rest. Vzz is the tensor's principal value of largest size. A coupling is the size of eQVzz/h, for the isotope's tabulated quadrupole moment Q (Stone, IAEA, INDC(NDS)-0833, 2021). A site's number counts its element's sites in the structure's order.", "Spin–orbit coupling is left out, which can move the gradients at and beside U and Pu. In our tests it moved some heavy elements' by next to nothing, and Bi's in Bi₂Se₃ by over half.", "The gradients are those of the magnetic state, whose order, uneven filling of the orbitals or slight distortion can give a site a gradient or an asymmetry that the structure's symmetry forbids. Where it makes a site's atoms differ, the largest is given. An NQR line leaves out the hyperfine field of that order, which would split it.", "The remaining notes are on the crystal's structure and ground state.", "A partly filled 5f shell has several states in r²SCAN, and a calculation can end in one that is up to 0.1 eV per atom above the lowest, with another gap and another ranking of the magnetic orders.", "The ground state's moments on uranium and plutonium are the spins alone, without the orbital moments that spin–orbit coupling brings. The real moments on uranium and plutonium, and their order, may be quite different, or they may vanish.", "r²SCAN puts the filled 5f levels of uranium and plutonium too high and the empty ones too low, which can close a gap, and then makes its magnetic order unreliable.", "r²SCAN+rVV10 can give a metal moments that are too large, or that the real one lacks, and can choose the wrong order."], "caution": "The crystal's structure or ground state is in some doubt; see the notes after the results.", "values": {"sites": {"K1": {"Vzz_1e21_V_per_m2": -1.58, "asymmetry": 0.15, "Vzz_axis": "at 48° to its shortest bond (to S)", "isotope": "39K", "quadrupole_coupling_size_MHz": 2.3, "highest_NQR_line_MHz": 1.15}, "K2": {"Vzz_1e21_V_per_m2": -1.52, "asymmetry": 0.01, "Vzz_axis": "at 49° to its shortest bond (to S)", "isotope": "39K", "quadrupole_coupling_size_MHz": 2.21, "highest_NQR_line_MHz": 1.11}, "U": {"Vzz_1e21_V_per_m2": null}, "Pu": {"Vzz_1e21_V_per_m2": null}, "S1": {"Vzz_1e21_V_per_m2": null}, "S2": {"Vzz_1e21_V_per_m2": null}}}, "structure": {"cell": {"a": 7.129, "b": 4.132, "c": 7.661, "beta": 108.03}, "sites": [["K", "1a", 0, 0, 0], ["K", "1e", 0.5, 0.5, 0], ["U", "1f", 0, 0.5, 0.5], ["Pu", "1g", 0.5, 0, 0.5], ["S", "2m", 0.2355, 0, 0.7092], ["S", "2n", 0.2621, 0.5, 0.2924]], "relaxed_in": "r²SCAN+rVV10", "starting_structure": "a calculated one from the Alexandria database"}, "ground_state": {"method": "r²SCAN+rVV10", "program": "dft", "energy_above_hull_meV_per_atom": 2, "magnetic_order": "ferromagnetic", "kind_of_order_is_decided_in_this_method": false}, "notes_on_the_results": {"notes": ["In 10²¹ V/m², Vzz comes out as +11.7 (asymmetry 0.38) at U and +8.18 (asymmetry 0.23) at Pu. That isn't given as a value, since the f shell may be partly filled, and this calculation can't be relied on for which of its orbitals are filled.", "In 10²¹ V/m², Vzz comes out as −0.48 (asymmetry 0.64) at S1 and −0.76 (asymmetry 0.35) at S2. That isn't given as a value, since it changes much with the k-points.", "At K1, a coarser mesh of k-points changes the gradient by 10%.", "The remaining notes are on the crystal's structure and ground state.", "The magnetic order is undecided, since the lowest states are too close to rank with confidence."]}, "run_times": {"this_property": ["r²SCAN+rVV10 single point with electric field gradients, with its SCF unconverged (8 atoms, 1,800 k-points, spin-polarised): 14 min on 16 vCPUs (Intel Xeon).", "r²SCAN+rVV10 single point with electric field gradients, 2 runs (8 atoms, spin-polarised): 9.7 min (1,800 k-points) and 9.8 min (896 k-points) on 16 vCPUs (Intel Xeon).", "Together these used 8.9 vCPU-hours."]}}